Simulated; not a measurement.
{"formula": "MgMnTeO6", "space_group": "P312", "property": "lattice thermal conductivity", "of": {"temperature_K": 600}, "method": {"name": "the phonons' Boltzmann equation with three-phonon, four-phonon and isotope scattering but none by spins, and wave-like tunnelling between branches, on forces from r²SCAN+U", "program": "The DFT code, phono3py 4.13 and FourPhonon 1.3, with our own scripts for the force constants", "known_error": "In our test of r²SCAN near 300 K on 44 crystals that are bonded in three dimensions, it lay typically 13% above single crystals' measured values and 50% above polycrystals', and one in ten was off by a factor of 2. None of those was a metal or a magnet, or held hydrogen."}, "notes": ["The crystal is taken as perfectly ordered, and any mixing of its elements on one kind of site, as in a solid solution, would usually lower the conductivity, and greatly if their masses differ widely.", "The conductivity is a mean over directions, for the perfect lattice as it is at 0 K, whether or not that survives to this temperature.", "The force constants were fitted to the forces in 78 randomly displaced supercells, with Born charges found by perturbation theory with PBEsol+U, on the crystal as relaxed in that, with a U of 3.9 eV on Mn.", "The strongest bonds set the cubic forces' share, which says little of a loosely held atom.", "The carriers' medians are weighted by the heat that each mode carries, and that of the free path needn't be the product of the other two. These medians follow whichever modes still carry the heat, so more scattering can raise them.", "The carriers' speed along a direction is only its part that way, and the figures that name no direction are of the mean.", "Branches are counted from the lowest at each wavevector.", "The phonons' mesh has 1,331 wavevectors, and a listed mode's share of the heat is that of all its equivalent wavevectors together. The modes nearest Γ also stand for the longer waves that the mesh misses, so their shares, and those of the lowest frequencies, depend on the mesh.", "Tunnelling between branches is in the conductivity, and is left out of the shares of the heat and of the medians.", "The heat capacity and the diffusivity too are the vibrations' alone.", "Wavevectors q are in the reciprocal axes of the conventional cell.", "The values leave out spin–orbit coupling.", "The remaining notes are on the crystal's structure and ground state.", "In our tests on oxides, the gap in r²SCAN with a U missed measured ones by 0.5 eV on average, and was about as often too wide as too narrow.", "r²SCAN+U can choose the wrong magnetic order, or give one to a crystal that really has none."], "structure": {"cell": {"a": 4.97, "c": 4.535}, "sites": [["Mg", "1a", 0, 0, 0], ["Mn", "1d", "1/3", "2/3", 0.5], ["Te", "1f", "2/3", "1/3", 0.5], ["O", "6l", 0.0035, 0.3578, 0.7298]], "relaxed_in": "r²SCAN+U (U = 1.7 eV on Mn)", "starting_structure": "a calculated one, made by putting other elements into a structure from the Materials Project or the Crystallography Open Database and relaxing it with the learned potential PET-OMat"}, "values": {"conductivity_W_per_m_K": 6.0, "conductivity_by_axis_W_per_m_K": {"a": 7.4, "b": 7.4, "c": 3.2}, "isotopically_pure_conductivity_W_per_m_K": 6.1, "conductivity_in_100_nm_grains_W_per_m_K": 4.7, "conductivity_by_axis_within_one_100_nm_grain_W_per_m_K": {"a": 5.7, "b": 5.7, "c": 2.6}, "frequency_below_which_heat_is_carried_in_100_nm_grains_cm-1": {"50%": 111, "90%": 278}, "percent_of_heat_by_the_lowest_three_branches_in_100_nm_grains": 82, "lattice_thermal_diffusivity_mm2_per_s": 1.7, "isochoric_heat_capacity_MJ_per_m3_K": 3.48, "heat_carriers": {"median_free_path_nm": 19, "median_speed_km_per_s": 3.6, "median_lifetime_ps": 4.5, "percent_of_heat_capacity_that_carries_half_the_heat": 1.1}, "heat_carriers_along_the_best_direction": {"median_speed_km_per_s": 3.0, "median_lifetime_ps": 4.5, "percent_of_heat_capacity_that_carries_half_the_heat": 0.7}, "heat_carriers_along_the_worst_direction": {"median_speed_km_per_s": 2.1, "median_lifetime_ps": 4.9, "percent_of_heat_capacity_that_carries_half_the_heat": 0.56}, "frequency_below_which_heat_is_carried_cm-1": {"50%": 102, "90%": 228}, "percent_of_heat_by_frequency_cm-1": {"0 to 50": 12, "50 to 100": 37, "100 to 150": 27, "150 to 200": 14, "200 to 250": 1, "250 to 300": 3, "300 to 350": 2, "over 350": 5}, "percent_of_heat_by_branch": {"1": 16, "2": 31, "3": 39, "4": 4, "5": 1, "6": 0, "7 to 27": 9}, "modes_that_carry_the_most_heat": [{"branch": 3, "at": "q = (1/11, 0, 0)", "equivalent_wavevectors": 6, "frequency_cm-1": 55, "speed_km_per_s": 7.7, "lifetime_ps": 17, "percent_of_heat": 6.3}, {"branch": 2, "at": "q = (1/11, 0, 0)", "equivalent_wavevectors": 6, "frequency_cm-1": 31, "speed_km_per_s": 4.3, "lifetime_ps": 44, "percent_of_heat": 5.0}, {"branch": 3, "at": "q = (1/11, 0, 1/11)", "equivalent_wavevectors": 12, "frequency_cm-1": 63, "speed_km_per_s": 6.8, "lifetime_ps": 5.7, "percent_of_heat": 2.8}, {"branch": 1, "at": "q = (1/11, 0, 1/11)", "equivalent_wavevectors": 12, "frequency_cm-1": 37, "speed_km_per_s": 3.8, "lifetime_ps": 13, "percent_of_heat": 2.1}, {"branch": 3, "at": "q = (1/11, 1/11, 0)", "equivalent_wavevectors": 6, "frequency_cm-1": 94, "speed_km_per_s": 7.2, "lifetime_ps": 7.5, "percent_of_heat": 1.8}, {"branch": 2, "at": "q = (1/11, 1/11, 1/11)", "equivalent_wavevectors": 6, "frequency_cm-1": 59, "speed_km_per_s": 4.0, "lifetime_ps": 26, "percent_of_heat": 1.8}, {"branch": 3, "at": "q = (0, 0, 1/11)", "equivalent_wavevectors": 2, "frequency_cm-1": 38, "speed_km_per_s": 5.5, "lifetime_ps": 25, "percent_of_heat": 1.6}, {"branch": 3, "at": "q = (2/11, 0, 1/11)", "equivalent_wavevectors": 12, "frequency_cm-1": 111, "speed_km_per_s": 6.8, "lifetime_ps": 4.0, "percent_of_heat": 1.5}], "heat_capacity_weighted_anharmonic_linewidth_percent_of_frequency": 2.3, "cubic_forces_at_classical_thermal_displacements_percent_of_harmonic": 18, "four_phonon_percent_of_heat_carrying_phonons_scattering": 9, "tunnelling_percent_of_conductivity": 6}, "ground_state": {"method": "r²SCAN+U", "program": "dft", "energy_above_hull_meV_per_atom": 0, "magnetic_order": "antiferromagnetic"}, "notes_on_the_results": {"notes": ["The forces are those of the antiferromagnetic state that was calculated, at 0 K. Its spins then have less symmetry than the crystal, so the fit averages the force constants over their domains, and misses the harmonic forces by 0.9%. Heat that the spins carry is left out, and so is their scattering of phonons. That scattering would lower the lattice's part, above all where the spins are disordered. In our test at 300 K, MnF₂, MnO and MnTe, and NiO and Fe₂O₃ with a U, came out at 0.7 to 1.4 times their measured conductivities, but Cr₂O₃ at 3.4 times.", "The conductivity would be 10% higher without four-phonon scattering, and unchanged in the relaxation-time approximation.", "Our own correction for the longest sound waves, which phono3py's mesh samples poorly, gives 9% of the conductivity.", "The grains' walls are taken to scatter every phonon. The conductivity in grains includes 0.38 W/(m K) of tunnelling, which was calculated again with the walls' scattering added to the modes' widths. The values by axis within one grain include tunnelling.", "Tunnelling isn't calculated again for the mean values without four-phonon scattering and with one isotope of each element, but is held at 0.38 W/(m K).", "By the fitted force constants, the lowest optical mode at Γ is 187 cm⁻¹, moving the atoms mostly along c, with 44% of its kinetic energy on Mn, 40% on Te and 15% on O; and the lowest mode of the waves that double the cell, at A, is 86 cm⁻¹, moving the atoms mostly perpendicular to c, with 49% of its kinetic energy on Te, 31% on O and 20% on Mn. A mode can be low because its atoms are heavy, so these shares needn't show which atom is held most loosely.", "A separate calculation of its harmonic spectrum, by frozen waves, found no imaginary mode at its own wavevectors."]}, "run_times": {"this_property": ["Drawing of randomly displaced supercells: 3 s on 4 vCPUs (AMD EPYC).", "r²SCAN+U single point, 80 runs (spin-polarised): from 11 s (72 atoms, 4 k-points) to 61 s (90 atoms, 2×2×2 k-mesh) on 16 vCPUs, summing to 28 min.", "r²SCAN+U single point, 2 runs (54 atoms, 4 k-points, spin-polarised): 24 s each on 4 vCPUs (AMD EPYC).", "PBEsol+U single point (18 atoms, 45 k-points, spin-polarised): 11 s on 4 vCPUs (AMD EPYC).", "PBEsol+U single point (18 atoms, 196 k-points, spin-polarised): 15 s on 16 vCPUs (AMD EPYC).", "PBEsol+U relaxation (18 atoms, 45 k-points, spin-polarised, 6 steps): 8 s on 16 vCPUs (AMD EPYC).", "PBEsol+U single point with band energies, 3 runs (18 atoms, 196 k-points, spin-polarised): from 17 s (bands at 41 k-points) to 23 s (bands at 107 k-points) on 16 vCPUs (AMD EPYC), summing to 59 s.", "PBEsol+U DFPT permittivity and Born charges with their ground state (18 atoms, 90 k-points, further k-points of its own for the field's response, spin-polarised): 41 s on 16 vCPUs (AMD EPYC).", "phono3py and FourPhonon, phonon Boltzmann transport with three-phonon scattering and randomly sampled four-phonon processes, after a fit of force constants to given forces (9 atoms, 1,331 three-phonon q-points): 3.8 min on 16 vCPUs (AMD EPYC).", "Together these used 9.2 vCPU-hours."]}}